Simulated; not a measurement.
{"formula": "Sc3ZrC2S2", "space_group": "P3m1", "property": "relaxed structure and formation energy", "method": {"name": "r²SCAN", "program": "dft", "known_error": "On compounds other than oxides and halides in our tests, it missed measured formation enthalpies by 0.06 eV per atom and volumes by 1.6% on average. Its competing phases and elements may have used any of our builds. Put on one zero, their energies agreed within 0.13 meV per atom in nine of ten, but about one magnetic run in fifty ended in another state."}, "notes": ["A learned potential took the relaxation's first steps, and DFT finished it. No distortion of lower symmetry was looked for, except any that an order of spins or orbitals brings, so the crystal may be unstable against one.", "The hull is built from a list of measured and predicted phases of these elements, in the same method. Most of those were relaxed by a learned potential and then loosely by DFT, which in a few left the potential's cell as it was.", "In our tests the cohesive energies of 22 transition metals missed by 0.4 eV per atom on average, and a compound carries its elements' errors in proportion.", "The states at the Fermi level are averaged over about 0.1 eV.", "A label such as Sc1 counts that element's sites, in the structure's order.", "Our list of phases has no other structure of this formula, so none was compared."], "structure": {"cell": {"a": 3.441, "c": 11.989}, "sites": [["Sc", "1a", 0, 0, 0], ["Sc", "1a", 0, 0, 0.2911], ["Sc", "1b", "1/3", "2/3", 0.493], ["Zr", "1b", "1/3", "2/3", 0.7932], ["C", "1c", "2/3", "1/3", 0.3944], ["C", "1c", "2/3", "1/3", 0.893], ["S", "1a", 0, 0, 0.6448], ["S", "1b", "1/3", "2/3", 0.1442]], "relaxed_in": "r²SCAN", "before_relaxation": {"source": "a calculated one from the Open Quantum Materials Database", "space_group": "P3m1", "cell": {"a": 3.442, "c": 12.014}, "sites": [["Sc", "1a", 0, 0, 0], ["Sc", "1a", 0, 0, 0.2909], ["Sc", "1b", "1/3", "2/3", 0.4931], ["Zr", "1b", "1/3", "2/3", 0.7928], ["C", "1c", "2/3", "1/3", 0.3943], ["C", "1c", "2/3", "1/3", 0.8935], ["S", "1a", 0, 0, 0.6439], ["S", "1b", "1/3", "2/3", 0.1444]]}}, "values": {"formation_energy_eV_per_atom": -1.546, "energy_above_hull_meV_per_atom": 37, "cohesive_energy_eV_per_atom": 6.41, "band_gap_eV": 0.0, "states_at_fermi_level_per_eV_per_atom": 0.27, "unenhanced_sommerfeld_coefficient_mJ_per_K2_per_mol_of_atoms": 0.64, "density_g_per_cm3": 4.24, "volume_Å3_per_atom": 15.37, "magnetic_order": "none", "dimensions_of_bonding": 3, "is_polar": true, "nearest_neighbours_Å": {"Sc–C": 2.31, "Zr–C": 2.32, "Sc–S": 2.63, "Zr–S": 2.67}, "neighbours": {"Sc1": "3 C at 2.36 Å, 3 S at 2.63 Å, 3 Zr at 3.18 Å and 7 Sc (6 at 3.44 and 1 at 3.49 Å) [ScC₃S₃ octahedron, angles 82 to 93°]", "Sc2": "3 C at 2.34 Å, 3 S at 2.66 Å and 10 Sc (3 at 3.13, 6 at 3.44 and 1 at 3.49 Å) [ScC₃S₃ octahedron, angles 81 to 95°]", "Sc3": "3 C at 2.31 Å, 3 S at 2.69 Å, 9 Sc (3 at 3.13 and 6 at 3.44 Å) and 1 Zr at 3.60 Å [ScC₃S₃ octahedron, angles 79 to 96°]", "Zr": "3 C at 2.32 Å, 3 S at 2.67 Å, 4 Sc (3 at 3.18 and 1 at 3.60 Å) and 6 Zr at 3.44 Å [ZrC₃S₃ octahedron, angles 80 to 96°]", "C1": "6 Sc (3 at 2.31 and 3 at 2.34 Å)", "C2": "3 Zr at 2.32 Å and 3 Sc at 2.36 Å", "S1": "3 Zr at 2.67 Å and 3 Sc at 2.69 Å", "S2": "6 Sc (3 at 2.63 and 3 at 2.66 Å)"}, "lowest_mixture_of_other_formulas": [{"formula": "Sc3CS2", "space_group": "C2/m", "share_of_atoms": 0.75, "formation_energy_eV_per_atom": -1.777, "structure_is_by_analogy": true}, {"formula": "ZrC", "space_group": "Fm-3m", "share_of_atoms": 0.25, "formation_energy_eV_per_atom": -1.003, "structure_is_from": "the Materials Project"}], "energy_above_that_mixture_meV_per_atom": 37}, "notes_on_the_results": {"notes": ["Through its 3 C and 3 S, Sc1 shares a face with 1 Sc, edges with 6 Sc and 3 Zr, and corners with 6 Sc (Sc–S–Sc 136°) and 3 Zr. Through its 3 C and 3 S, Sc2 shares a face with 1 Sc, edges with 9 Sc, and corners with 9 Sc (Sc–C/S–Sc 136 to 179°). Through its 3 C and 3 S, Sc3 shares a face with 1 Zr, edges with 9 Sc, and corners with 3 Sc (Sc–C–Sc 179°) and 6 Zr. Through its 3 C and 3 S, Zr shares a face with 1 Sc, edges with 3 Sc and 6 Zr, and corners with 9 Sc.", "The formation energy is relative to hcp Sc (ferromagnetic in r²SCAN, unlike the real metal; the moments lower that metal by about 40 meV per Sc atom), ω-Zr (lower in r²SCAN than its usual form), graphite and orthorhombic S₈.", "No lower state came from starting with parallel or opposed spins."]}, "run_times": {"relaxation_and_ground_state": ["The learned potential PET-MAD, first guess at the structure, which DFT may not use (8 atoms): 9 s on 4 vCPUs (AMD EPYC).", "r²SCAN single point, 7 runs (8 atoms): from 8 s (300 k-points, light settings) to 18 s (300 k-points, spin-polarised, light settings) on 4 vCPUs (AMD EPYC), summing to 85 s.", "r²SCAN single point, 3 runs (16 atoms, spin-polarised, light settings): from 12 s to 20 s (both of those: 200 k-points) on 16 vCPUs (AMD EPYC), summing to 48 s.", "r²SCAN relaxation (8 atoms, 363 k-points, 5 steps): 9 s on 16 vCPUs (AMD EPYC).", "r²SCAN single point with band energies (8 atoms, 450 k-points, bands at 182 k-points): 10 s on 16 vCPUs (AMD EPYC).", "Together these used 24 vCPU-minutes."]}}